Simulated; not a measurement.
{"formula": "Ba2CuTi2F14", "space_group": "C2/c", "property": "refractive index and optical absorption", "method": {"name": "r²SCAN by independent particles, moved to HSE06's gap, without excitons, local fields, phonons or spin–orbit coupling", "program": "dft", "known_error": "We have no test on magnets, and in our tests on 54 other crystals with direct gaps over 1.2 eV, it missed the refractive index measured below the gap by 3% on average."}, "notes": ["The onsets share the error of HSE06's gap. In our tests on 44 magnetic insulators of 3d metals, HSE06 missed the measured gap, mostly an edge of absorption, by 0.7 eV on average, and was usually too wide.", "Coordinates of k are in the reciprocal axes of the conventional cell.", "The remaining notes are on the crystal's structure and ground state.", "r²SCAN can choose the wrong magnetic order, or give one to a crystal that really has none."], "caution": "Some of these results are doubtful; see the notes after them.", "structure": {"cell": {"a": 14.076, "b": 5.208, "c": 15.051, "beta": 92.45}, "sites": [["Ba", "8f", 0.1836, 0.4498, 0.1166], ["Cu", "4a", 0, 0, 0], ["Ti", "8f", 0.1189, 0.4868, 0.3706], ["F", "8f", -0.0041, 0.4464, 0.8395], ["F", "8f", 0.0693, 0.0592, 0.1031], ["F", "8f", 0.0772, 0.3215, 0.4771], ["F", "8f", 0.1372, 0.1983, 0.306], ["F", "8f", 0.1302, 0.2076, 0.941], ["F", "8f", 0.178, 0.3284, 0.7816], ["F", "8f", 0.2424, 0.4292, 0.4264]], "relaxed_in": "r²SCAN", "starting_structure": "a calculated one from the Materials Project"}, "values": {"refractive_index_at_long_wavelengths": 1.53, "electronic_permittivity": 2.34, "refractive_index_at_589_nm": 1.54, "refractive_index_at_589_nm_by_polarisation": {"at 13° from c": 1.54, "along b": 1.54, "at 15° from a": 1.55}, "birefringence_at_long_wavelengths": 0.014, "birefringence_at_589_nm": 0.014, "abbe_number": 70, "onset_of_direct_absorption_at_1_per_μm_eV": 5.84, "onset_above_band_gap_eV": 0.76, "onset_of_direct_absorption_at_10_per_μm_eV": 5.88, "direct_absorption_at_589_nm_per_μm": 0, "efficiency_of_an_ideal_solar_cell_0.5_μm_thick_by_direct_absorption_percent": 0.0}, "ground_state": {"method": "r²SCAN", "program": "dft", "energy_above_hull_meV_per_atom": 55, "magnetic_order": "ferromagnetic", "kind_of_order_is_decided_in_this_method": false}, "notes_on_the_results": {"notes": ["Every transition is moved up by 3.12 eV, which makes the least direct gap 5.08 eV, as in HSE06. That is also its band gap.", "The transition across r²SCAN's least direct gap, at the zone-boundary point k = (0.5, 0.5, 0), is forbidden or nearly so: its Kane energy 2|p|²/m is under 0.01 eV. No transition at that point up to 3.0 eV higher has a mean Kane energy of 1 eV.", "Direct absorption that is under 1 per μm, but can still matter in a thick piece, begins at the least direct gap of 5.08 eV.", "Some polarisation reaches 1 per μm at 5.83 eV, but from 6.23 to 6.40 eV none does, and only at 6.44 eV do they all. The first polarisation lies at 36° from c and the last at 45° from a, 84° apart. In between, the strongest absorption falls back to 0.00 per μm, at 6.29 eV.", "Up to 12 eV, the mean ε₂, smoothed by 0.1 eV, has peaks of 0.37 at 6.5 eV, 0.71 at 7.8 eV and 3.1 at 9.5 eV.", "The shift exceeds the gap that it corrects, so the strength of the absorption near the edge is uncertain. Where that absorption is strong, the index is uncertain too, even at long wavelengths. In a magnet one shift for all transitions is crude, and those within an ion's own shell, which colour many such crystals, are missing.", "A weaker band lies below the main absorption, and the onset at 1 per μm may be either's.", "The remaining notes are on the crystal's structure and ground state.", "The magnetic order is undecided, since the lowest states are too close to rank with confidence.", "Without a U, the gap in r²SCAN of a compound with moments on an open d shell can be several times too narrow."]}, "run_times": {"this_property": ["HSE06 single point with band energies (38 atoms, 12 k-points, bands at 3 k-points, spin-polarised): 97 s on 16 vCPUs (AMD EPYC).", "r²SCAN single point with independent-particle optics (38 atoms, 80 k-points, 40-point k-mesh for the optics, 318 bands, k·p interpolation between the k-points, spin-polarised): 2.4 min on 16 vCPUs (AMD EPYC).", "r²SCAN single point with independent-particle optics (38 atoms, 80 k-points, 1 k-point for the optics, 95 empty bands, spin-polarised): 2.2 min on 16 vCPUs (AMD EPYC).", "Together these used 1.7 vCPU-hours."]}}